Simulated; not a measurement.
{"formula": "Sr5Ca2Sn3N2", "space_group": "Cmmm", "property": "band gap", "method": {"name": "HSE06, without phonons or spin–orbit coupling, but for the values that name the coupling", "program": "dft", "known_error": "In our tests HSE06 closed several narrow gaps, of up to 0.3 eV, and an optical one of 0.75 eV. A zero can also be false where the real crystal has a lower symmetry."}, "notes": ["The calculation keeps the crystal's symmetry, so it could miss a gap that needs orbitals or charges to order, or atoms to pair."], "caution": "The crystal's structure or ground state is in some doubt; see the notes after the results.", "structure": {"cell": {"a": 4.876, "b": 25.664, "c": 5.291}, "sites": [["Sr", "2a", 0, 0, 0], ["Sr", "4i", 0, 0.198, 0], ["Sr", "4j", 0, 0.0965, 0.5], ["Ca", "4i", 0, 0.4036, 0], ["Sn", "2c", 0.5, 0, 0.5], ["Sn", "4j", 0, 0.2887, 0.5], ["N", "4i", 0, 0.1038, 0]], "relaxed_in": "r²SCAN", "starting_structure": "a calculated one from the Open Quantum Materials Database"}, "values": {"band_gap_eV": 0.0, "band_gap_with_spin_orbit_eV": 0.0}, "ground_state": {"method": "r²SCAN", "program": "dft", "energy_above_hull_meV_per_atom": 5, "band_gap_eV": 0.0, "band_gap_with_spin_orbit_eV": 0.0, "magnetic_order": "none"}, "notes_on_the_results": {"notes": ["The valence and conduction bands overlap, by at least 0.34 eV.", "When HSE06 is made self-consistent with spin–orbit coupling, any gap is still under 0.05 eV.", "The remaining notes are on the crystal's structure and ground state.", "The ground state's bands, in r²SCAN, touch or overlap only slightly, and that functional can close a real gap."]}, "run_times": {"this_property": ["HSE06 single point with band energies (12 atoms, 60 k-points, bands at 8 k-points): 43 s on 16 vCPUs (AMD EPYC).", "HSE06+SOC single point with band energies (12 atoms, 60 k-points, bands at 3 k-points): 2.4 min on 32 vCPUs (AMD EPYC).", "Together these used 88 vCPU-minutes."]}}